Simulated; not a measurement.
{"formula": "Cs2Ag2ThS4", "space_group": "C2/m", "property": "Bader charges", "method": {"name": "r²SCAN+rVV10, with Bader's analysis of the density", "program": "our DFT code", "known_error": "In our tests on over 100 crystals, our DFT code's and VASP's mean charges of an element differed by 0.01 e in the median, and by about 0.3 e at most, in perchlorates, where our DFT code's match a calculation with all the electrons."}, "notes": ["Sites are numbered by element in the order of the structure's list, and are given only where an element's atoms differ by 0.05 e or more.", "A Bader charge is not an oxidation state: in a salt it's usually smaller, and in an alloy it also counts how the atoms share the space.", "Our own script averages the atoms' charges, and gives any maximum of the density on a bond between two like atoms of a non-metal or metalloid to those atoms.", "The values leave out spin–orbit coupling.", "The remaining notes are on the crystal's structure and ground state.", "r²SCAN+rVV10 puts Cu's and Ag's filled d levels too high, so such a compound's gap is typically 0.6 to 1.1 eV too narrow, and can close."], "structure": {"cell": {"a": 15.277, "b": 4.215, "c": 8.156, "beta": 108.83}, "sites": [["Cs", "4i", 0.1378, 0, 0.5664], ["Ag", "4i", 0.3189, 0, 0.017], ["Th", "2a", 0, 0, 0], ["S", "4i", 0.1904, 0, 0.175], ["S", "4i", 0.4858, 0, 0.2227]], "relaxed_in": "r²SCAN+rVV10", "starting_structure": "a calculated one from the Alexandria database"}, "values": {"mean_charges_e": {"Cs": 0.79, "Ag": 0.31, "Th": 2.34, "S": -1.13}, "charges_of_unlike_sites_e": {"S1": -1.06, "S2": -1.21}, "mean_basin_volumes_Å3": {"Cs": 36.0, "Ag": 19.4, "Th": 20.7, "S": 29.2}}, "ground_state": {"method": "r²SCAN+rVV10", "program": "our DFT code", "energy_above_hull_meV_per_atom": 0, "magnetic_order": "none"}, "run_times": {"this_property": ["Our DFT code, r²SCAN+rVV10 single point with Bader charges (9 atoms, 160 k-points): 35 s on 4 vCPUs (Intel Xeon)."]}}